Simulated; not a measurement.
{"formula": "GdCu2ScO2Se2", "space_group": "P4mm", "property": "effective masses", "method": {"name": "r²SCAN without spin–orbit coupling or phonons, as the bare bands' conductivity masses, averaged over each edge's carriers at 300 K", "program": "The DFT code and BoltzTraP2 26.3.1", "known_error": "We have no test on magnets, whose masses depend strongly on the functional."}, "notes": ["A carrier's mass is the harmonic mean over directions.", "The distance to the next band is the least at one k-point, among the states within 0.1 eV of the edge.", "Spin–orbit coupling on its heavy atoms can change the masses markedly.", "The moments are held in their order, which a real crystal may have lost at 300 K. Another order, even of nearly the same energy, can halve or double a heavy mass.", "The remaining notes are on the crystal's structure and ground state.", "The gap in r²SCAN is typically 20 to 30% too narrow, by our tests.", "r²SCAN can choose the wrong magnetic order, or give one to a crystal that really has none."], "values": {"electron_mass_mₑ": 1.3, "electron_masses_by_direction_mₑ": {"in the ab plane": 2.6, "along c": 0.67}, "electron_density_of_states_mass_mₑ": 1.9, "effective_density_of_conduction_states_at_300_K_per_cm3": 6.8e+19, "distance_to_the_next_conduction_band_of_its_spin_eV": 0.24, "hole_mass_mₑ": 0.81, "hole_masses_by_direction_mₑ": {"in the ab plane": 0.6, "along c": 2.7}, "hole_density_of_states_mass_mₑ": 2.8, "effective_density_of_valence_states_at_300_K_per_cm3": 1.2e+20, "distance_to_the_next_valence_band_of_its_spin_eV": 0.0}, "structure": {"cell": {"a": 3.797, "c": 8.742}, "sites": [["Gd", "1a", 0, 0, 0], ["Cu", "2c", 0.5, 0, 0.3726], ["Sc", "1b", 0.5, 0.5, 0.754], ["O", "2c", 0.5, 0, 0.8573], ["Se", "1a", 0, 0, 0.554], ["Se", "1b", 0.5, 0.5, 0.1822]], "relaxed_in": "r²SCAN", "starting_structure": "a calculated one from the Open Quantum Materials Database"}, "ground_state": {"method": "r²SCAN", "program": "dft", "energy_above_hull_meV_per_atom": 57, "magnetic_order": "antiferromagnetic"}, "notes_on_the_results": {"notes": ["Two bands of one spin meet at the valence top, to within 5 meV.", "The magnetic cell is twice as large as the crystal's primitive cell. That folds the bands, so the next band can be the same one, brought from another wavevector."]}, "run_times": {"this_property": ["r²SCAN single point with band energies, 6 runs (16 atoms, 150 k-points, spin-polarised): from 32 s (bands at 30 k-points) to 2.9 min (bands at 320 k-points) on 16 vCPUs (Intel Xeon), summing to 10 min.", "BoltzTraP2, band interpolation and Boltzmann transport (16 atoms, 8 bands, 645 irreducible k-points): 10 s on 4 vCPUs (AMD EPYC).", "Together these used 2.7 vCPU-hours."]}}